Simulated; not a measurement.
{"formula": "Y2Sn3Sb", "space_group": "I4_1/amd", "property": "orbital make-up of the electronic states", "method": {"name": "r²SCAN, with Löwdin's projections of the states", "program": "our DFT code", "known_error": "In our tests on 61 crystals, our DFT code and VASP agreed within 0.05 eV on a centre and 1 point on a share nine times in ten, but another choice of orbitals often changes a share by 10 to 60% of itself, and typically moves a centre by 0.1 eV, or by 0.3 for an early metal's d and 0.7 for a metal's p."}, "notes": ["Our DFT code projects the states on free atoms' orbitals, made orthogonal by Löwdin's method, and our own script averages over energy, so counts and shares are approximate.", "A shell's centre is the mean energy of the middle 80% of its filled states, over all its element's atoms, and its marks are the means around their 10% and 90% points. Its count includes its share of the bonds, so a formally empty shell has one too.", "Energies are from the Fermi level, and states are counted down to −17 eV. A shell may have gaps between its marks, so its centre is a mean and needn't be a level. Weight in a distant band can pull a mark far out, and the centre too.", "Densities of states are of both spins, and are converged to about 5%, except beside narrow peaks and in dips. Those at the Fermi level are averaged over about 0.1 eV, so beside a steep edge they take in its tail.", "The rest of the states lies in shells that aren't named, such as most elements' outer s, or in no orbital, as between the atoms. Most metals' empty p shells aren't projected on, so their neighbours' counts and shares take in part of that weight.", "The d shell of Y is wide enough to take in part of the neighbours' states, so its weight in the filled states and at the Fermi level can be too high.", "These states are calculated without spin–orbit coupling, which would split Sb 5p and Sn 5p.", "The remaining notes are on the crystal's structure and ground state.", "r²SCAN puts grey tin, the reference for Sn, about 0.1 eV per atom too far below white tin, the metal (against the real difference in Mehl et al., arXiv:2010.07168). So a metal's formation energy can be about 0.1 eV too high for each Sn atom, as our fit to measured intermetallics also finds, with a wide scatter. That changes its energy above the hull only where elemental Sn is a competing phase."], "structure": {"origin_choice": 2, "cell": {"a": 4.353, "c": 33.82}, "sites": [["Y", "8e", 0, 0.25, 0.1973], ["Sn", "4a", 0, 0.75, 0.125], ["Sn", "8e", 0, 0.25, 0.0286], ["Sb", "4b", 0, 0.25, 0.375]], "relaxed_in": "r²SCAN", "starting_structure": "a calculated one, made by putting other elements into a structure from the Materials Project or the Crystallography Open Database and relaxing it with the learned potential PET-OMat"}, "values": {"filled_shells": {"Y 4d": {"electrons_per_atom": 2.2, "centre_eV": -2.15, "lower_mark_eV": -7.1, "upper_mark_eV": -0.5}, "Sn 5s": {"electrons_per_atom": 1.4, "centre_eV": -7.15, "lower_mark_eV": -9.6, "upper_mark_eV": -3.0}, "Sn 5p": {"electrons_per_atom": 2.7, "centre_eV": -2.51, "lower_mark_eV": -6.7, "upper_mark_eV": -0.7}, "Sb 5s": {"electrons_per_atom": 1.6, "centre_eV": -9.31, "lower_mark_eV": -10.9, "upper_mark_eV": -4.7}, "Sb 5p": {"electrons_per_atom": 3.4, "centre_eV": -2.8, "lower_mark_eV": -6.5, "upper_mark_eV": -0.8}}, "states_at_the_fermi_level_per_eV_per_atom": 0.35, "mean_states_per_eV_per_atom_in_ranges_from_the_fermi_level": {"−1.5 to 0 eV": 0.62, "−0.3 to 0 eV": 0.36, "0 to 0.3 eV": 0.28, "0 to 1.5 eV": 0.33}, "shares_at_the_fermi_level_percent": {"Y 4d": 39, "Sn 5p": 38, "Sb 5p": 14, "Sn 5s": 5, "Sb 5s": 1, "the rest": 3}, "states_at_the_fermi_level_per_eV_per_atom_of_its_element": {"Y 4d": 0.4, "Sn 5s": 0.037, "Sn 5p": 0.26, "Sb 5s": 0.027, "Sb 5p": 0.29}}, "ground_state": {"method": "r²SCAN", "program": "our DFT code", "energy_above_hull_meV_per_atom": 72, "magnetic_order": "none"}, "notes_on_the_results": {"notes": ["Within 1.5 eV of the Fermi level the density of states, per eV and atom and averaged over about 0.1 eV, is highest (0.86) at −1.15 eV. Within 1.5 eV of the Fermi level it is lowest (0.20) at +0.40 eV."]}, "run_times": {"this_property": ["Our DFT code, r²SCAN single point with density of states (12 atoms, 8×8×8 k-mesh, 15×15×15 k-mesh for the density of states): 54 s on 16 vCPUs (AMD EPYC)."]}}